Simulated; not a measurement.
{"formula": "CaAg(SeO3)2", "space_group": "C2/c", "property": "effective masses", "method": {"name": "r²SCAN without spin–orbit coupling or phonons, as the bare bands' conductivity masses, averaged over each edge's carriers at 300 K", "program": "The DFT code and BoltzTraP2 26.3.1"}, "notes": ["A carrier's mass is the harmonic mean over directions.", "The distance to the next band is the least at one k-point, among the states within 0.1 eV of the edge.", "The masses are averaged over magnetic domains.", "The moments are held in their order, which a real crystal may have lost at 300 K. Another order, even of nearly the same energy, can halve or double a heavy mass.", "Values are capped at 50 mₑ. A heavier mass is only rough, and the interpolation's noise can make it far too light.", "The remaining notes are on the crystal's structure and ground state.", "r²SCAN can choose the wrong magnetic order, or give one to a crystal that really has none."], "caution": "Some of these results are doubtful; see the notes after them.", "structure": {"cell": {"a": 8.685, "b": 10.568, "c": 7.813, "beta": 123.03}, "sites": [["Ag", "4e", 0, 0.1061, 0.25], ["Ca", "4e", 0, 0.7414, 0.25], ["Se", "8f", 0.1954, 0.434, 0.2415], ["O", "8f", 0.0933, 0.121, 0.5649], ["O", "8f", 0.2036, 0.3611, 0.0553], ["O", "8f", 0.2282, 0.4115, 0.7028]], "relaxed_in": "r²SCAN", "starting_structure": "a calculated one from the Alexandria database"}, "values": {"electron_mass_mₑ": 15, "electron_masses_by_direction_mₑ": {"at 14° from c": 8.8, "along b": 17, "at 14° from the normal to the bc plane": 32}, "electron_density_of_states_mass_mₑ": 11, "effective_density_of_conduction_states_at_300_K_per_cm3": 8.9e+20, "distance_to_the_next_conduction_band_of_its_spin_eV": 0.0, "hole_mass_mₑ": 8.3, "hole_masses_by_direction_mₑ": {"along c": 2.9, "normal to the bc plane": "over 50", "along b": "over 50"}, "hole_density_of_states_mass_mₑ": 8.9, "effective_density_of_valence_states_at_300_K_per_cm3": 6.6e+20, "distance_to_the_next_valence_band_of_its_spin_eV": 0.01}, "ground_state": {"method": "r²SCAN", "program": "dft", "energy_above_hull_meV_per_atom": 66, "magnetic_order": "antiferromagnetic"}, "notes_on_the_results": {"notes": ["Holes: 2.94 mₑ along c, 69 normal to the bc plane and 160 along b, with a harmonic mean of 8.32. Their density-of-states mass, with all bands and valleys, is 8.88 mₑ. At the edge's own wavevector, the next band of its spin lies 0.16 eV lower. Among the states within 0.1 eV of the edge, that vertical distance falls to about 0.01 eV.", "The gap of these bands, 0.71 eV, is well under HSE06's, 1.90, so their edges may be other states than the real ones, or have other shapes.", "The magnetic cell is twice as large as the crystal's primitive cell. That folds the bands, so the next band can be the same one, brought from another wavevector.", "The remaining notes are on the crystal's structure and ground state.", "Without a U, the gap in r²SCAN of a compound with moments on an open d shell can be several times too narrow."], "on_the_method": {"known_error": "We have no test on magnets or on bands as narrow as its electrons' and holes', whose masses depend strongly on the functional, and whose real carriers often hop as small polarons."}}, "run_times": {"this_property": ["r²SCAN single point with band energies, 6 runs (40 atoms, 90 k-points, spin-polarised): from 49 s (bands at 1 k-point) to 3.4 min (bands at 320 k-points) on 16 vCPUs (AMD EPYC), summing to 14 min.", "BoltzTraP2, band interpolation and Boltzmann transport (40 atoms, 8 bands, 403 irreducible k-points): 5 s on 4 vCPUs (AMD EPYC).", "Together these used 3.6 vCPU-hours."]}}